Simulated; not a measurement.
{"formula": "KB5O7(OH)2·H2O", "space_group": "P2_1/c", "property": "surface energy and band edges", "of": {"face": "(0 0 1)", "termination": "H, with O (out of B2O) at 0.70 Å, O2H (out of O3H) at 1.02 Å, half a plane of O at 1.17 Å, O (out of O3H) at 1.35 Å, B at 1.61 Å, B (out of BO) at 1.76 Å, 2 B at 1.97 Å and O at 2.96 Å beneath it as cut"}, "method": {"name": "r²SCAN+rVV10 on a slab, with HSE06 for the band edges that are marked so", "program": "dft", "known_error": "In our tests on ten faces, ionisation energies were on average 0.4 eV off in HSE06 and 0.8 in r²SCAN, and up to 1.1 and 1.7 too low (MgO), and seven faces' affinities 0.3 and 0.4 eV off on average, and up to 0.9 and 1.2; the surface energy is untested."}, "notes": ["The band edges are the crystal's own, and leave out the face's states in the gap.", "Layers, chains or molecules can stay where the learned potential left them, with forces under the limit, so the outer atoms' moves are unsure.", "The cut isn't flat, but goes round some atoms.", "The cut breaks 11.5 K–O (2.72 to 3.16 Å) bonds per nm², besides 2.9 H···O (1.55 Å) hydrogen bonds, for the two new faces together.", "The slab is bare and stoichiometric. A learned potential (PET-OMat) chose its cut and starting positions, from which r²SCAN+rVV10 relaxed it, with its middle held. A reconstruction may have been missed.", "The remaining notes are on the crystal's structure and ground state.", "The gap in r²SCAN+rVV10 is typically 20 to 30% too narrow, by our tests."], "caution": "Some of these results are doubtful; see the notes after them.", "values": {"surface_energy_J_per_m2": 0.44, "ionisation_energy_eV": 8.36, "electron_affinity_eV": 1.52, "ionisation_energy_hse06_eV": 9.24, "electron_affinity_hse06_eV": 1.08, "gap_at_face_eV": 6.23, "filled_surface_states_above_valence_top_eV": 0.43, "empty_surface_states_below_conduction_bottom_eV": 0.18, "tensile_surface_stress_averaged_over_directions_N_per_m": 0.1, "outer_atoms_move_out_from_slab_middle_A": {"H": -0.09}}, "structure": {"cell": {"a": 9.415, "b": 7.384, "c": 11.275, "beta": 97.55}, "sites": [["K", "4e", 0.1705, 0.068, 0.2331], ["H", "4e", 0.4057, 0.1784, 0.4848], ["H", "4e", 0.4071, 0.6925, 0.78], ["H", "4e", 0.4431, 0.6572, 0.6071], ["H", "4e", 0.4596, 0.0664, 0.7238], ["B", "4e", 0.068, 0.6917, 0.0656], ["B", "4e", 0.1329, 0.0921, 0.9281], ["B", "4e", 0.2041, 0.5497, 0.2451], ["B", "4e", 0.2485, 0.0242, 0.5372], ["B", "4e", 0.3297, 0.6133, 0.4501], ["O", "4e", 0.042, 0.1981, 0.986], ["O", "4e", 0.1062, 0.6854, 0.1851], ["O", "4e", 0.1202, 0.0775, 0.8081], ["O", "4e", 0.1387, 0.5909, 0.9884], ["O", "4e", 0.2358, -0.0021, 1.0023], ["O", "4e", 0.2776, 0.05, 0.6574], ["O", "4e", 0.3134, 0.6385, 0.33], ["O", "4e", 0.3189, 0.1098, 0.4557], ["O", "4e", 0.4377, 0.6975, 0.5208], ["O", "4e", 0.4432, 0.5895, 0.7371]], "relaxed_in": "r²SCAN+rVV10", "starting_structure": "a measured one from the Crystallography Open Database", "slab": {"atoms": 160, "thickness_A": 22.4, "surface_cell": {"a": 7.38, "b": 9.42, "gamma": 90.0}}}, "ground_state": {"method": "r²SCAN+rVV10", "program": "dft", "energy_above_hull_meV_per_atom": 0, "magnetic_order": "none"}, "notes_on_the_results": {"notes": ["The gap is wider than any in our tests, so the band edges may be off by more than in those."]}, "run_times": {"this_property": ["The learned potential PET-OMat, first guess at the structure, which DFT may not use (80 atoms): 33 s on 4 vCPUs (AMD EPYC).", "The learned potential PET-OMat, screening and relaxations of candidate slabs, 5 runs: from 9 s (at most 128 atoms) to 18 min (at most 200 atoms, 7 faces) on 16 vCPUs, summing to 42 min.", "r²SCAN+rVV10 relaxation in a fixed cell, 6 runs (cell with vacuum): from 62 s (240 atoms, 6 k-points, 6 steps) to 2.6 min (240 atoms, 4 k-points, 6 steps) on 16 vCPUs, summing to 9.7 min.", "r²SCAN+rVV10 single point, 12 runs: from 9 s (80 atoms, 20 k-points) to 2.0 min (240 atoms, 4 k-points, cell with vacuum) on 16 vCPUs, summing to 8.4 min.", "r²SCAN+rVV10 single point with band energies, 5 runs: from 6 s (80 atoms, 8 k-points, bands at 1 k-point) to 1.7 min (240 atoms, 4 k-points, bands at 14 k-points, cell with vacuum) on 16 vCPUs (AMD EPYC), summing to 4.4 min.", "HSE06 single point (80 atoms, 8 k-points): 24 s on 32 vCPUs (AMD EPYC).", "HSE06 single point, 3 runs (4 k-points, cell with vacuum): from 88 s (80 atoms) to 4.9 min (160 atoms) on 16 vCPUs, summing to 10 min.", "Together these used 20 vCPU-hours.", "These runs were for 3 cuts of its faces together."]}}